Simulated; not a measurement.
{"formula": "Mn5Rh6Al", "space_group": "Immm", "property": "relaxed structure and formation energy", "method": {"name": "r²SCAN", "program": "dft", "known_error": "On magnetic metals in our tests, it missed measured formation enthalpies by 0.08 eV per atom and volumes by 2% on average. Its competing phases and elements may have used any of our builds. Put on one zero, their energies agreed within 0.13 meV per atom in nine of ten, but about one magnetic run in fifty ended in another state."}, "notes": ["A learned potential took the relaxation's first steps, and DFT finished it. No distortion of lower symmetry was looked for, except any that an order of spins or orbitals brings, so the crystal may be unstable against one.", "The hull is built from a list of measured and predicted phases of these elements, in the same method. Most of those were relaxed by a learned potential and then loosely by DFT, which in a few left the potential's cell as it was.", "In our tests the cohesive energies of 22 transition metals missed by 0.4 eV per atom on average, and a compound carries its elements' errors in proportion.", "The states at the Fermi level are averaged over about 0.1 eV.", "A label such as Mn1 counts that element's sites, in the structure's order.", "The formation energy is relative to antiferromagnetic δ-Mn (lower in r²SCAN than its usual form), fcc Rh and fcc Al.", "Our list of phases has no other structure of this formula, so none was compared.", "A non-collinear magnetic order, of which none was calculated, may be lower.", "r²SCAN can give a metal moments that are too large, or that the real one lacks, and can choose the wrong order.", "r²SCAN's large moments on Mn made several metals' volumes over 5% too large in our tests."], "caution": "Some of these results are doubtful; see the notes after them.", "values": {"formation_energy_eV_per_atom": -0.561, "energy_above_hull_meV_per_atom": 1, "cohesive_energy_eV_per_atom": 4.93, "band_gap_eV": 0.0, "states_at_fermi_level_per_eV_per_atom": 0.47, "unenhanced_sommerfeld_coefficient_mJ_per_K2_per_mol_of_atoms": 1.1, "density_g_per_cm3": 9.18, "volume_Å3_per_atom": 13.86, "magnetic_order": "antiferromagnetic", "kind_of_order_is_decided_in_this_method": true, "net_moment_μB_per_formula_unit": 0.0, "dimensions_of_bonding": 3, "is_polar": false, "nearest_neighbours_Å": {"Rh–Al": 2.59, "Mn–Rh": 2.61}, "neighbours": {"Mn1": "8 Rh (4 at 2.61 and 4 at 2.65 Å), 2 Al at 2.98 Å and 4 Mn at 3.05 Å", "Mn2": "8 Rh (4 at 2.61, 2 at 2.62 and 2 at 2.63 Å) and 4 Mn (2 at 2.98 and 2 at 3.04 Å)", "Mn3": "8 Rh (4 at 2.63 and 4 at 2.64 Å) and 6 Mn (2 at 2.98, 2 at 3.04 and 2 at 3.05 Å)", "Rh1": "2 Al at 2.59 Å, 6 Mn (2 at 2.62, 2 at 2.64 and 2 at 2.65 Å) and 6 Rh (1 at 2.88, 4 at 3.03 and 1 at 3.07 Å)", "Rh2": "1 Al at 2.59 Å, 7 Mn (3 at 2.61, 3 at 2.63 and 1 at 2.64 Å) and 6 Rh at 2.93 to 3.09 Å", "Al": "8 Rh at 2.59 Å and 2 Mn at 2.98 Å"}, "lowest_mixture_of_other_formulas": [{"formula": "MnRh", "space_group": "Pm-3m", "share_of_atoms": 0.667, "formation_energy_eV_per_atom": -0.42, "structure_is_from": "the Materials Project"}, {"formula": "Rh2MnAl", "space_group": "Fm-3m", "share_of_atoms": 0.333, "formation_energy_eV_per_atom": -0.845, "structure_is_from": "the Materials Project"}], "energy_above_that_mixture_meV_per_atom": 1}, "structure": {"cell": {"a": 4.317, "b": 5.953, "c": 12.946}, "sites": [["Mn", "2a", 0, 0, 0], ["Mn", "4i", 0, 0, 0.331], ["Mn", "4j", 0.5, 0, 0.1661], ["Rh", "4h", 0, 0.242, 0.5], ["Rh", "8l", 0, 0.2536, 0.1644], ["Al", "2d", 0.5, 0, 0.5]], "relaxed_in": "r²SCAN", "before_relaxation": {"source": "a calculated one from the Alexandria database", "space_group": "Immm", "cell": {"a": 4.286, "b": 6.061, "c": 12.853}, "sites": [["Mn", "2a", 0, 0, 0], ["Mn", "4i", 0, 0, 0.3342], ["Mn", "4j", 0.5, 0, 0.1657], ["Rh", "4h", 0, 0.2483, 0.5], ["Rh", "8l", 0, 0.2512, 0.1668], ["Al", "2d", 0.5, 0, 0.5]]}}, "notes_on_the_results": {"notes": ["In its magnetic order, a distortion strains the crystal by up to 0.3%, which is averaged out in the structure that is given."]}, "run_times": {"relaxation_and_ground_state": ["The learned potential PET-OMat, first guess at the structure, which DFT may not use (12 atoms): 11 s on 4 vCPUs (AMD EPYC).", "r²SCAN single point, 14 runs (12 atoms, spin-polarised): from 26 s (72 k-points) to 72 s (192 k-points, light settings) on 4 vCPUs (Intel Xeon), summing to 11 min.", "r²SCAN single point, 22 runs (spin-polarised): from 12 s (24 atoms, 128 k-points, light settings) to 75 s (24 atoms, 288 k-points) on 16 vCPUs, summing to 12 min.", "r²SCAN relaxation, 6 runs (spin-polarised): from 22 s (12 atoms, 240 k-points, 6 steps) to 61 s (24 atoms, 135 k-points, 5 steps) on 16 vCPUs, summing to 3.5 min.", "r²SCAN single point with band energies (24 atoms, 288 k-points, bands at 218 k-points, spin-polarised): 84 s on 16 vCPUs (AMD EPYC).", "Together these used 5.2 vCPU-hours."]}}